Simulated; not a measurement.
{"formula": "YScPdZn", "space_group": "P4mm", "property": "orbital make-up of the electronic states", "method": {"name": "r²SCAN, with Löwdin's projections of the states", "program": "our DFT code", "known_error": "In our tests on 61 crystals, our DFT code and VASP agreed within 0.05 eV on a centre and 1 point on a share nine times in ten, but another choice of orbitals often changes a share by 10 to 60% of itself, and typically moves a centre by 0.1 eV, or by 0.3 for an early metal's d and 0.7 for a metal's p."}, "notes": ["Our DFT code projects the states on free atoms' orbitals, made orthogonal by Löwdin's method, and our own script averages over energy, so counts and shares are approximate.", "A shell's centre is the mean energy of the middle 80% of its filled states, over all its element's atoms, and its marks are the means around their 10% and 90% points. Its count includes its share of the bonds, so a formally empty shell has one too.", "In our tests against measurement (in arXiv:1505.05245 and arXiv:2007.11150), r²SCAN put the d states of Zn and Cd 1.6 to 3.2 eV too high.", "Energies are from the Fermi level, and states are counted down to −12 eV, or −17 for Y 4d, Sc 3d and Zn 3d. A shell may have gaps between its marks, so its centre is a mean and needn't be a level. Weight in a distant band can pull a mark far out, and the centre too.", "Densities of states are of both spins, and are converged to about 5%, except beside narrow peaks and in dips. Those at the Fermi level are averaged over about 0.1 eV, so beside a steep edge they take in its tail.", "The rest of the states lies in shells that aren't named, such as most elements' outer s, or in no orbital, as between the atoms. Most metals' empty p shells aren't projected on, so their neighbours' counts and shares take in part of that weight.", "The d shells of Y and Sc are wide enough to take in part of the neighbours' states, so their weight in the filled states and at the Fermi level can be too high."], "values": {"filled_shells": {"Y 4d": {"electrons_per_atom": 2.3, "centre_eV": -1.96, "lower_mark_eV": -4.5, "upper_mark_eV": -0.3}, "Sc 3d": {"electrons_per_atom": 1.9, "centre_eV": -1.9, "lower_mark_eV": -4.4, "upper_mark_eV": -0.2}, "Pd 4d": {"electrons_per_atom": 9.3, "centre_eV": -3.45, "lower_mark_eV": -4.1, "upper_mark_eV": -2.5}, "Zn 3d": {"electrons_per_atom": 9.9, "centre_eV": -7.27, "lower_mark_eV": -7.4, "upper_mark_eV": -7.2}}, "states_at_the_fermi_level_per_eV_per_atom": 0.59, "mean_states_per_eV_per_atom_in_ranges_from_the_fermi_level": {"−1.5 to 0 eV": 0.63, "−0.3 to 0 eV": 0.68, "0 to 0.3 eV": 0.62, "0 to 1.5 eV": 0.81}, "shares_at_the_fermi_level_percent": {"Sc 3d": 33, "Y 4d": 33, "Pd 4d": 6, "Zn 3d": 1, "the rest": 27}, "states_at_the_fermi_level_per_eV_per_atom_of_its_element": {"Y 4d": 0.78, "Sc 3d": 0.78, "Pd 4d": 0.15, "Zn 3d": 0.014}}, "structure": {"cell": {"a": 3.424, "c": 6.834}, "sites": [["Y", "1a", 0, 0, 0], ["Sc", "1a", 0, 0, 0.4904], ["Pd", "1b", 0.5, 0.5, 0.2756], ["Zn", "1b", 0.5, 0.5, 0.7166]], "relaxed_in": "r²SCAN", "starting_structure": "a calculated one from the Alexandria database"}, "ground_state": {"method": "r²SCAN", "program": "our DFT code", "energy_above_hull_meV_per_atom": 20, "magnetic_order": "none"}, "notes_on_the_results": {"notes": ["Within 1.5 eV of the Fermi level the density of states, per eV and atom and averaged over about 0.1 eV, is highest (1.37) at the upper end of that range. Within 1.5 eV of the Fermi level it is lowest (0.42) at −0.95 eV."]}, "run_times": {"this_property": ["Our DFT code, r²SCAN single point with density of states (4 atoms, 500 k-points, 3,610-point k-mesh for the density of states): 24 s on 4 vCPUs (AMD EPYC)."]}}